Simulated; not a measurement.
{"formula": "Na2Al2Si3O10·2H2O", "space_group": "Fdd2", "property": "effective masses", "method": {"name": "r²SCAN without spin–orbit coupling or phonons, as the bare bands' conductivity masses, averaged over each edge's carriers at 300 K", "program": "The DFT code and BoltzTraP2 26.3.1", "known_error": "We have no test on bands as narrow as its holes', whose masses depend strongly on the functional, and whose real carriers often hop as small polarons, while in our tests the electrons' masses of 12 semiconductors were 8% off HSE06's."}, "notes": ["A carrier's mass is the harmonic mean over directions.", "The distance to the next band is the least at one k-point, among the states within 0.1 eV of the edge.", "Values are capped at 50 mₑ. A heavier mass is only rough, and the interpolation's noise can make it far too light.", "The remaining notes are on the crystal's structure and ground state.", "The gap in r²SCAN is typically 20 to 30% too narrow, by our tests."], "caution": "The crystal's structure or ground state is in some doubt; see the notes after the results.", "structure": {"cell": {"a": 18.266, "b": 18.591, "c": 6.585}, "sites": [["Na", "16b", 0.0297, 0.2193, 0], ["Al", "16b", 0.0366, 0.4054, 0.2523], ["H", "16b", 0.051, 0.3562, 0.8309], ["H", "16b", 0.1026, 0.3118, 0.6875], ["Si", "8a", 0, 0, 0.3672], ["Si", "16b", 0.0975, 0.0382, 0.9944], ["O", "16b", 0.0225, 0.4308, 0.0002], ["O", "16b", 0.0449, 0.0978, 0.8914], ["O", "16b", 0.0559, 0.3108, 0.7567], ["O", "16b", 0.0702, 0.0226, 0.2277], ["O", "16b", 0.0687, 0.3167, 0.2577], ["O", "16b", 0.0984, 0.4641, 0.3672]], "relaxed_in": "r²SCAN", "starting_structure": "a measured one from the Crystallography Open Database"}, "values": {"electron_mass_mₑ": 0.53, "electron_masses_by_direction_mₑ": {"along c": 0.52, "along a": 0.53, "along b": 0.53}, "electron_density_of_states_mass_mₑ": 0.52, "effective_density_of_conduction_states_at_300_K_per_cm3": 9.4e+18, "conduction_bottom_at": "Γ", "distance_to_the_next_conduction_band_eV": 1.72, "hole_mass_mₑ": 3.8, "hole_masses_by_direction_mₑ": {"along c": 1.3, "along b": "over 50", "along a": "over 50"}, "hole_density_of_states_mass_mₑ": 11, "effective_density_of_valence_states_at_300_K_per_cm3": 8.6e+20, "valence_top_at": "Γ", "distance_to_the_next_valence_band_eV": 0.0}, "ground_state": {"method": "r²SCAN", "program": "dft", "energy_above_hull_meV_per_atom": 0, "magnetic_order": "none"}, "notes_on_the_results": {"notes": ["Holes, whose edge lies at Γ: 1.27 mₑ along c, 310 along b and 350 along a, with a harmonic mean of 3.77. Their density-of-states mass, with all bands and valleys, is 10.5 mₑ. At the edge's own wavevector, the next band lies 0.02 eV lower. Among the states within 0.1 eV of the edge, that vertical distance falls to zero.", "The remaining notes are on the crystal's structure and ground state.", "Learned potentials relaxed some other structures of this formula and put them higher, and DFT didn't calculate them, so one may still be lower."]}, "run_times": {"this_property": ["r²SCAN single point with band energies, 5 runs (46 atoms, 24 k-points): from 25 s (bands at 37 k-points) to 1.8 min (bands at 320 k-points) on 16 vCPUs (AMD EPYC), summing to 6.3 min.", "BoltzTraP2, band interpolation and Boltzmann transport (46 atoms, 7 bands, 413 irreducible k-points): 6 s on 4 vCPUs (AMD EPYC).", "Together these used 1.7 vCPU-hours."]}}